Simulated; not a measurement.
{"formula": "HfRh", "space_group": "Pm-3m", "property": "relaxed structure and ground state", "method": {"name": "revPBE", "program": "dft", "in_general": "The crystal is relaxed with density functional theory in a plane-wave PAW code, using revPBE, a GGA functional, with spin. DFT starts from a learned potential's guess (PET-MAD or PET-OMat) where that lies near the starting structure, and from the starting structure too where the guess goes far. A few collinear magnetic orders are tried wherever a moment survives, and the relaxation keeps the starting symmetry unless such an order lowers it. All this is at 0 K, for perfectly ordered crystals, without zero-point energy, spin–orbit coupling, a Hubbard U or long-range dispersion forces."}, "values": {"volume_Å3_per_atom": 17.82, "density_g_per_cm3": 13.11, "formation_energy_eV_per_atom": -0.821, "band_gap_eV": 0.0, "magnetic_order": "none"}, "structure": {"cell": {"a": 3.291}, "sites": [["Hf", "1a", 0, 0, 0], ["Rh", "1b", 0.5, 0.5, 0.5]], "relaxed_in": "revPBE", "starting_structure": "a measured one from the Crystallography Open Database", "before_relaxation": {"space_group": "Pm-3m", "cell": {"a": 3.227}, "sites": [["Hf", "1a", 0, 0, 0], ["Rh", "1b", 0.5, 0.5, 0.5]]}}, "measured": ["Measured at an unlisted temperature: a = 3.227 Å (Zeitschrift für Metallkunde 55, 704, 1964; COD 1522742). The relaxed volume is 6.1% larger."], "notes_on_the_results": {"notes": ["Relaxed HfRh: space group Pm-3m, 2 atoms in the primitive cell, 17.82 Å³ per atom, 13.11 g/cm³", "Neighbours: Hf has 8 Rh at 2.85 Å and 6 Hf at 3.29 Å. Rh has 8 Hf at 2.85 Å and 6 Rh at 3.29 Å.", "Formation energy: −0.821 eV per atom, from hcp Hf (space group P6_3/mmc) and fcc Rh (space group Fm-3m).", "Magnetism: no moments. No lower state came from starting with parallel or opposed spins.", "Band gap (revPBE): none, so it is a metal. The density of states at the Fermi level, averaged over about 0.1 eV, is 0.94 per eV per atom."]}, "run_times": {"this_calculation": ["revPBE single point, 13 runs: from 1 s (2 atoms, 256 k-points, spin-polarised) to 18 s (4 atoms, 1,024 k-points, spin-polarised, light settings) on 4 vCPUs (AMD EPYC), summing to 64 s.", "revPBE relaxation, 2 runs (2 atoms): 4 s (2,916 k-points, 5 steps) and 6 s (5,488 k-points, 4 steps) on 4 vCPUs (AMD EPYC).", "revPBE single point with band energies (2 atoms, 1,372 k-points, bands at 204 k-points): 2 s on 4 vCPUs (AMD EPYC).", "Together these used 5.1 vCPU-minutes."]}}